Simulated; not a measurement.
{"formula": "Ba2InTiO6", "space_group": "Fm-3m", "property": "band gap", "method": {"name": "HSE06, without phonons or spin–orbit coupling", "program": "dft", "known_error": "In our tests HSE06 and r²SCAN disagreed on which magnets are half-metals, as on Co₂MnSi and Co₂FeSi, and we have no test of one spin's gap against measurement."}, "notes": ["HSE06 exaggerates a metal's splitting of the spins, and can make a half-metal of one that really has no such gap, or no moments.", "The calculation keeps the crystal's symmetry, so it could miss a gap that needs orbitals or charges to order, or atoms to pair.", "The remaining notes are on the crystal's structure and ground state.", "r²SCAN can give a metal moments that are too large, or that the real one lacks, and can choose the wrong order."], "caution": "The crystal's structure or ground state is in some doubt; see the notes after the results.", "structure": {"cell": {"a": 8.236}, "sites": [["Ba", "8c", 0.25, 0.25, 0.25], ["In", "4a", 0, 0, 0], ["Ti", "4b", 0.5, 0.5, 0.5], ["O", "24e", 0.2617, 0, 0]], "relaxed_in": "r²SCAN", "starting_structure": "a calculated one from the Alexandria database"}, "values": {"band_gap_eV": 0.0, "gap_of_one_spin_eV": 5.45, "sizes_of_the_largest_moments_within_atomic_spheres_μB": {"O": 0.18}}, "ground_state": {"method": "r²SCAN", "program": "dft", "energy_above_hull_meV_per_atom": 48, "band_gap_eV": 0.0, "magnetic_order": "ferromagnetic"}, "notes_on_the_results": {"notes": ["It is a half-metal in HSE06: the majority spin has a gap of 5.45 eV, with the Fermi level about 0.5 eV above the gap's lower edge.", "In r²SCAN it is a half-metal too.", "The remaining notes are on the crystal's structure and ground state.", "The crystal's carriers and moments are those of holes in its anions' p bands. A functional without exact exchange spreads such holes too far, and so can a hybrid on the same symmetric structure. A real crystal would probably trap them, on single anions or in bonds between two, and not be a magnetic metal."]}, "run_times": {"this_property": ["HSE06 single point with band energies (10 atoms, 5×5×5 k-mesh, bands at 6 k-points, spin-polarised): 38 s on 16 vCPUs (AMD EPYC).", "PBEsol+U single point (10 atoms, 16 k-points, spin-polarised): 4 s on 4 vCPUs (AMD EPYC).", "HSE06 single point (10 atoms, 5×5×5 k-mesh, spin-polarised): 16 s on 16 vCPUs (AMD EPYC).", "Together these used 15 vCPU-minutes."]}}